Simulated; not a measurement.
{"material": "amorphous SiO₂/largely crystalline HfO₂ with an oxide layer of Ce, at 3.6×10¹⁴ cations/cm²", "family": "thinner and thicker dipole layers between amorphous silica and largely crystalline hafnia", "design": {"dopant": "Ce", "codopant": null, "share": 50, "cations": 4}, "added_cations_1e14_per_cm2": {"Ce": 3.63}, "method": "Learned potentials made this structure. NEP89 quenched the two films, and PET-MAD relaxed them, and then, with every mass set to 25 u, melted the middle of the stack at 5000 K, held it at 3200 K for 4.5 ps, cooled it to 1400 K in 9 ps and then to 100 K, and relaxed it. r²SCAN at 500 eV (PAW, Γ point, dipole correction) then relaxed it for up to 12 steps, towards 0.12 eV/Å. Atoms tagged 0 stayed where the potentials put them, and those tagged 2 moved as one body. The undoped stacks' and crystalline oxides' values were calculated beforehand in the DFT code, with the same PAW files. A threshold shift is the vacuum step of a blank, which is the same stack with a layer of HfO₂, less this stack's. The blank's layer has as many cations as this one. What HSE06 adds to the blank is taken from a blank with eight. No cell was tested for whether bonds still join the silica to the hafnia.", "check_against_measurements": "At this dose the method failed its check. With La, Al and Y, mean shifts from the blank were 0.165 V off, where predicting no shift gives 0.166, though the three came out in the measured order. From the stack with no layer, which wasn't the check's zero, they were 0.05 V off. The measured values were interpolated or scaled from other doses, and the other elements and quantities are unchecked at this one. No measured shift was compared for Ce.", "limits": "There is no silicon channel, gate metal or fixed charge, and the layer was put at the interface by hand. The potentials have no explicit long-range electrostatics. PET-MAD's energies favour large dipoles more than r²SCAN's do, so it probably exaggerates differences between layers. The slab's free faces can set its gap. The melt's height is fixed by an assumed volume for each oxide, which the added thickness mostly repeats.", "note": "This is one small glass. Its step scatters from glass to glass by 0.6 to 1.2 V, depending on the layer, so only the mean of many is a prediction. A state's shares are as the DFT code divides it among the atoms, and another division would give other shares.", "zero_of_the_shifts": "The blank only adds HfO₂ to HfO₂, which should shift nothing, yet its vacuum step lies 0.21 ± 0.05 V from that of the stack with no layer, for an unknown cause. So the zero of these shifts is unsure by about that much, and those from the blank were mostly more negative than the measured ones.", "threshold_shift_of_all_cells_V": {"mean": -0.343, "standard_error": 0.061, "cells": 125, "mean_from_the_stack_with_no_layer": -0.133}, "r2SCAN": {"vacuum_step_hafnia_less_silica_eV": -0.24, "slab_gap_eV": 1.122, "highest_filled_state_shares": {"O": 0.94, "Si": 0.0, "Hf": 0.04, "Ce": 0.02}, "lowest_empty_state_shares": {"O": 0.04, "Si": 0.0, "Hf": 0.0, "Ce": 0.96}, "threshold_shift_V": -0.682, "largest_force_left_eV_per_angstrom": 0.099, "dopants": {"Ce": {"effective_coordination_number": 5.22, "oxygen_bond_angstrom": 2.254, "share_of_its_oxygens_on_Si": 0.57, "share_of_its_oxygens_on_Hf": 0.7}}, "Si_O_Si_bridges": 42, "oxygens_on_one_Si": 13, "O_O_bonds": 0}, "structure_from_the_learned_potentials": {"cell_angstrom": [10.5, 10.5, 28.0], "elements": "O O Si Si Si O O O Si O O Si O O Si O Si O Si Si O O O O O Si O Si O O O O Si O Si Si O O Si O O O O Si O O O O O O Si O O Si O O O O O O Si O Si O Si Si O O O Si Si O O O O O O O Hf O O Hf O Hf O Hf Hf O Hf O Hf Hf O O Hf O O O Hf O O O O O O Hf O O Hf O O Hf O O Hf O Hf O Hf O Hf Hf Hf O Hf O Hf O O O Hf O O O O O O O O O Hf O O Hf O Ce O O O O Ce Ce O O Ce O", "tags": "111000111001100110111010000111100000001000100111101011110011111010111000221111211121221112211211222122211221112111112111122122111212121122111112111111111111", "positions_angstrom": [[8.118, 7.101, 17.923], [9.435, 0.76, 10.576], [0.662, 6.324, 11.022], [5.177, 0.056, 6.84], [10.236, 8.836, 7.225], [8.065, 0.122, 8.539], [2.599, 2.931, 12.787], [2.531, 9.189, 9.598], [6.544, 1.908, 12.147], [1.141, 4.42, 7.619], [4.697, 5.555, 5.659], [0.145, 1.12, 11.584], [2.894, 8.395, 15.298], [2.021, 5.082, 5.254], [1.091, 3.98, 6.053], [1.601, 7.546, 11.514], [2.139, 9.791, 15.525], [6.965, 6.523, 6.802], [9.022, 9.992, 9.669], [4.774, 4.188, 9.322], [1.067, 6.216, 9.436], [5.476, 10.496, 8.403], [8.003, 6.785, 9.172], [4.266, 1.364, 6.44], [8.49, 2.088, 6.81], [3.159, 6.142, 5.785], [2.283, 10.496, 5.469], [5.3, 1.062, 9.639], [0.118, 2.588, 12.258], [1.441, 0.912, 10.644], [5.312, 4.939, 10.645], [9.384, 10.019, 6.43], [2.674, 8.983, 5.983], [4.204, 9.258, 6.56], [2.622, 1.268, 6.453], [8.585, 3.684, 6.466], [8.774, 4.814, 7.646], [2.877, 6.382, 7.372], [2.419, 0.318, 9.507], [6.706, 0.15, 6.233], [2.934, 7.616, 5.101], [1.292, 8.655, 6.814], [8.004, 3.035, 16.427], [8.154, 0.487, 6.961], [1.854, 2.555, 5.874], [8.322, 8.912, 10.639], [3.185, 4.526, 9.206], [2.001, 6.18, 16.99], [5.25, 2.634, 9.297], [9.471, 7.399, 7.033], [1.211, 3.846, 12.954], [7.084, 4.106, 5.875], [6.815, 6.938, 11.49], [9.983, 10.372, 14.249], [6.295, 0.844, 10.907], [9.577, 6.658, 11.244], [10.009, 3.853, 5.62], [5.543, 4.683, 8.023], [3.298, 9.373, 12.13], [6.656, 8.36, 15.651], [8.182, 7.297, 10.684], [4.195, 7.336, 10.73], [2.915, 8.335, 10.975], [2.164, 1.002, 8.012], [5.283, 6.341, 11.474], [2.068, 5.464, 8.435], [0.135, 10.496, 12.763], [3.807, 0.812, 10.208], [5.07, 2.541, 12.464], [8.352, 6.4, 7.665], [6.032, 5.204, 6.549], [10.206, 9.215, 8.806], [9.444, 3.334, 21.255], [1.938, 10.194, 20.636], [10.288, 3.601, 17.091], [4.177, 2.726, 15.269], [9.643, 1.352, 14.824], [2.637, 10.419, 16.999], [3.381, 8.595, 21.084], [6.711, 5.224, 16.989], [10.074, 2.079, 19.272], [8.626, 5.037, 17.518], [10.022, 8.678, 22.899], [6.002, 3.629, 20.047], [1.969, 1.599, 22.561], [3.15, 1.558, 20.898], [6.687, 10.419, 15.181], [2.668, 8.389, 19.132], [8.982, 1.516, 17.579], [4.198, 3.376, 21.05], [8.755, 1.415, 21.05], [3.808, 1.819, 17.292], [0.199, 8.383, 18.222], [6.879, 4.75, 21.795], [6.073, 0.112, 19.961], [4.902, 3.56, 17.963], [9.835, 7.028, 21.013], [7.281, 7.741, 22.826], [6.006, 6.614, 21.874], [6.371, 9.309, 18.493], [9.949, 10.169, 20.759], [1.573, 3.55, 20.761], [2.05, 8.646, 22.714], [6.757, 2.15, 21.034], [7.03, 1.136, 13.531], [0.695, 6.921, 22.474], [1.792, 6.81, 20.776], [2.249, 1.642, 18.955], [6.233, 7.41, 18.729], [2.351, 3.486, 17.045], [1.961, 5.025, 22.784], [1.365, 10.07, 18.65], [8.077, 10.375, 16.721], [7.735, 2.953, 11.924], [6.06, 3.514, 16.12], [2.385, 0.558, 14.564], [8.788, 5.238, 21.015], [10.295, 5.267, 19.104], [1.015, 3.37, 18.756], [4.998, 9.842, 14.268], [1.206, 6.789, 18.788], [3.092, 5.171, 21.075], [0.581, 3.383, 22.455], [4.446, 5.223, 15.59], [8.451, 8.537, 21.421], [9.964, 1.418, 22.742], [3.9, 5.341, 17.568], [2.544, 5.07, 19.114], [9.881, 6.063, 16.197], [7.448, 10.331, 21.418], [4.158, 4.075, 13.789], [9.985, 5.208, 22.796], [4.791, 6.021, 12.993], [5.465, 8.386, 20.637], [7.489, 6.936, 20.407], [5.714, 1.285, 16.463], [4.011, 6.761, 22.136], [4.376, 0.018, 21.322], [7.801, 4.352, 19.319], [0.003, 0.28, 17.438], [0.99, 4.801, 15.851], [4.713, 1.391, 19.139], [5.061, 5.681, 19.83], [0.756, 10.268, 22.348], [7.779, 1.055, 19.076], [8.577, 3.048, 13.906], [10.481, 4.139, 14.114], [2.208, 4.799, 14.158], [6.517, 3.923, 14.249], [8.654, 9.458, 14.381], [3.67, 0.75, 12.961], [4.824, 7.581, 15.071], [1.046, 4.962, 11.765], [0.531, 9.479, 15.215], [9.052, 8.473, 16.552], [4.703, 7.153, 17.424]]}, "structure_after_r2SCAN": {"cell_angstrom": [10.5, 10.5, 28.0], "elements": "O O Si Si Si O O O Si O O Si O O Si O Si O Si Si O O O O O Si O Si O O O O Si O Si Si O O Si O O O O Si O O O O O O Si O O Si O O O O O O Si O Si O Si Si O O O Si Si O O O O O O O Hf O O Hf O Hf O Hf Hf O Hf O Hf Hf O O Hf O O O Hf O O O O O O Hf O O Hf O O Hf O O Hf O Hf O Hf O Hf Hf Hf O Hf O Hf O O O Hf O O O O O O O O O Hf O O Hf O Ce O O O O Ce Ce O O Ce O", "tags": "111000111001100110111010000111100000001000100111101011110011111010111000221111211121221112211211222122211221112111112111122122111212121122111112111111111111", "positions_angstrom": [[8.175, 7.105, 17.813], [9.452, 0.8, 10.52], [0.683, 6.359, 10.984], [5.177, 0.056, 6.84], [10.236, 8.836, 7.225], [8.065, 0.122, 8.539], [2.636, 2.944, 12.69], [2.553, 9.192, 9.567], [6.583, 1.943, 12.076], [1.141, 4.42, 7.619], [4.697, 5.555, 5.659], [0.163, 1.145, 11.526], [2.886, 8.432, 15.146], [2.021, 5.082, 5.254], [1.091, 3.98, 6.053], [1.649, 7.553, 11.492], [2.13, 9.819, 15.404], [6.965, 6.523, 6.802], [9.032, 10.006, 9.66], [4.771, 4.196, 9.318], [1.064, 6.258, 9.397], [5.476, 10.496, 8.403], [8.017, 6.801, 9.169], [4.266, 1.364, 6.44], [8.49, 2.088, 6.81], [3.159, 6.142, 5.785], [2.283, 10.496, 5.469], [5.305, 1.072, 9.624], [0.148, 2.612, 12.188], [1.463, 0.919, 10.61], [5.331, 4.95, 10.633], [9.384, 10.019, 6.43], [2.674, 8.983, 5.983], [4.204, 9.258, 6.56], [2.622, 1.268, 6.453], [8.585, 3.684, 6.466], [8.774, 4.814, 7.646], [2.877, 6.382, 7.372], [2.44, 0.317, 9.495], [6.706, 0.15, 6.233], [2.934, 7.616, 5.101], [1.292, 8.655, 6.814], [8.033, 3.062, 16.282], [8.154, 0.487, 6.961], [1.854, 2.555, 5.874], [8.333, 8.938, 10.643], [3.182, 4.538, 9.218], [2.042, 6.214, 16.868], [5.231, 2.64, 9.283], [9.471, 7.399, 7.033], [1.249, 3.86, 12.863], [7.084, 4.106, 5.875], [6.841, 6.954, 11.479], [9.975, 10.397, 14.157], [6.323, 0.85, 10.868], [9.603, 6.694, 11.237], [10.009, 3.853, 5.62], [5.543, 4.683, 8.023], [3.358, 9.385, 12.084], [6.683, 8.382, 15.562], [8.205, 7.324, 10.673], [4.236, 7.356, 10.658], [2.955, 8.346, 10.94], [2.164, 1.002, 8.012], [5.307, 6.37, 11.426], [2.068, 5.464, 8.435], [0.133, 10.505, 12.68], [3.822, 0.813, 10.202], [5.105, 2.573, 12.365], [8.352, 6.4, 7.665], [6.032, 5.204, 6.549], [10.206, 9.215, 8.806], [9.477, 3.35, 21.119], [1.972, 10.211, 20.5], [10.316, 3.638, 16.964], [4.214, 2.74, 15.144], [9.639, 1.379, 14.719], [2.65, 10.424, 16.87], [3.414, 8.611, 20.949], [6.735, 5.252, 16.894], [10.116, 2.097, 19.143], [8.665, 5.066, 17.403], [10.056, 8.695, 22.764], [6.053, 3.652, 19.951], [2.002, 1.616, 22.425], [3.183, 1.575, 20.762], [6.724, 10.438, 15.096], [2.695, 8.406, 18.99], [9.02, 1.55, 17.461], [4.231, 3.393, 20.915], [8.789, 1.432, 20.914], [3.831, 1.838, 17.174], [0.223, 8.407, 18.08], [6.913, 4.767, 21.659], [6.109, 0.116, 19.828], [4.924, 3.565, 17.836], [9.868, 7.045, 20.878], [7.315, 7.758, 22.69], [6.039, 6.631, 21.738], [6.462, 9.303, 18.368], [9.982, 10.186, 20.624], [1.607, 3.567, 20.625], [2.083, 8.663, 22.579], [6.787, 2.158, 20.91], [7.037, 1.186, 13.465], [0.729, 6.937, 22.339], [1.826, 6.827, 20.64], [2.284, 1.672, 18.809], [6.272, 7.415, 18.602], [2.384, 3.524, 16.915], [1.995, 5.042, 22.648], [1.386, 10.095, 18.529], [8.125, 10.407, 16.6], [7.782, 2.968, 11.832], [6.091, 3.539, 16.025], [2.354, 0.605, 14.456], [8.822, 5.255, 20.88], [10.322, 5.29, 18.976], [1.047, 3.393, 18.631], [4.999, 9.882, 14.231], [1.232, 6.818, 18.662], [3.126, 5.188, 20.94], [0.614, 3.399, 22.319], [4.47, 5.237, 15.491], [8.485, 8.554, 21.285], [9.998, 1.434, 22.607], [3.93, 5.358, 17.466], [2.562, 5.093, 18.983], [9.907, 6.096, 16.064], [7.482, 10.348, 21.283], [4.196, 4.104, 13.686], [10.018, 5.225, 22.66], [4.797, 6.077, 12.938], [5.499, 8.403, 20.502], [7.518, 6.952, 20.274], [5.75, 1.306, 16.347], [4.044, 6.778, 22.0], [4.41, 0.035, 21.187], [7.839, 4.358, 19.181], [0.032, 0.314, 17.315], [1.033, 4.841, 15.742], [4.732, 1.37, 18.996], [5.094, 5.705, 19.687], [0.79, 10.284, 22.213], [7.804, 1.086, 18.943], [8.601, 3.114, 13.828], [10.527, 4.151, 14.024], [2.25, 4.826, 14.045], [6.528, 3.982, 14.146], [8.639, 9.491, 14.261], [3.73, 0.779, 12.927], [4.832, 7.596, 14.98], [1.062, 4.973, 11.679], [0.519, 9.501, 15.115], [9.075, 8.488, 16.449], [4.73, 7.18, 17.284]]}, "run_times": ["melt and quench of 2 cells with the learned potential PET-MAD, 64 runs (156 atoms): 2,606 to 5,207 s each on 4 vCPUs (AMD EPYC, Intel Xeon).", "r²SCAN relaxation, 128 runs (156 atoms): 310 to 4,120 s each on 16 vCPUs (AMD EPYC, Intel Xeon).", "HSE06 single point, 4 runs (156 atoms): 414 to 1,351 s each on 16 vCPUs (AMD EPYC)."]}